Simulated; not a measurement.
{"formula": "La2Bi4O9", "space_group": "C2", "property": "point defect", "of": {"defect": "O vacancy", "site": ["O", "4c", 0.1066, 0.5106, 0.2102]}, "method": {"name": "r²SCAN supercell at one k-point, searched from several starting structures in PBEsol, corrected for its size, and set against HSE06's band edges", "program": "VASP 6.6.1, with our DFT code for the band edges and the permittivity, and pydefect 0.10.1 for the correction", "known_error": "Seven anion vacancies' levels were 0.6 eV from measured ones on average; formation energies were 0.5 eV off for Schottky and Frenkel pairs, nearly all in halides, and a like calculation of neutral oxygen vacancies was 0.8 eV off."}, "notes": ["Charges from +2 to −2 were calculated, in a supercell of 60 atoms whose images lie 10.6 Å apart. There, at one mean-value k-point, away from Γ, VASP relaxed 15 defect structures with PBEsol, and then, with r²SCAN, the best at each charge that the defect held. A relaxation stops, often at its first step in the second functional, once it is predicted to gain under 4 meV more in the first or 8 meV in the second, and that gain is counted. One that runs out of steps may have up to 50 meV left. The size correction (after Kumagai and Oba) uses a static permittivity of 18 to 64 by axis. Of two sites it is on the one that is lowest at a charge of +2, by 0.05 eV in PBEsol. Its other charges were started only there, and on another site its levels may differ. Of the five sites that O has, only three were calculated.", "The band edges are HSE06's, by our DFT code, 2.6 eV apart. Aligned by the mean electrostatic potential, HSE06's valence-band top lies 0.43 eV below r²SCAN's, and its conduction-band bottom 0.16 eV above r²SCAN's, whose gap is 1.97 eV with the supercell's settings. These values leave out spin–orbit coupling, which narrows the ground state's gap by 0.07 eV. Unless it is said below, a deep level stays put while those edges move, so its depth changes by that edge's shift.", "Only the nearest neighbours are listed, so longer bonds may be left out.", "The remaining notes are on the crystal's structure and ground state.", "The gap in r²SCAN is typically 20 to 30% too narrow, by our tests."], "caution": "Some of these results are doubtful; see the notes after them.", "structure": {"cell": {"a": 18.259, "b": 4.041, "c": 6.92, "beta": 97.52}, "sites": [["La", "4c", 0.2437, 0, 0.751], ["Bi", "4c", 0.0774, 0.5328, 0.8745], ["Bi", "4c", 0.0857, 0.997, 0.347], ["O", "2a", 0, 0.9271, 0], ["O", "4c", 0.1024, 0.9452, 0.6813], ["O", "4c", 0.1066, 0.5106, 0.2102], ["O", "4c", 0.1959, 0.4992, 0.9106], ["O", "4c", 0.2016, 0.0071, 0.3874]], "relaxed_in": "r²SCAN", "starting_structure": "a calculated one from the Alexandria database"}, "values": {"stable_charges": null, "transition_levels": null, "formation_energy_with_fermi_level_at_valence_band_top_eV": null, "formation_energy_with_fermi_level_in_mid_gap_eV": null}, "ground_state": {"method": "r²SCAN", "program": "our DFT code", "energy_above_hull_meV_per_atom": 58, "magnetic_order": "none"}, "notes_on_the_results": {"notes": ["The defect's levels aren't settled, since at a charge of +2 and +1 the whole cell rearranged. Started from the same rearrangement, the perfect supercell falls by 1.20 eV in PBEsol, so at the search's rough settings the crystal itself isn't stable.", "The study goes on without counting those runs of the defect, so none of the numbers below is settled. That leaves no calculated state at a charge of +2 and +1, though one there may be stable. It may lie far lower, so any formation energy below may be far too high, and any charge beyond those that were calculated is a guess. Started from the distortion around one of the defect's states, the perfect supercell falls by 1.20 eV in PBEsol, and each state's energy may hold a gain of that kind. As the Fermi level rises through the gap, the defect's charge goes from 0 to −2. (0/−2) lies 2.00 eV above the valence-band top and 0.56 eV below the conduction-band bottom. It takes more than one electron at once (negative U), and there the charge −1 lies 0.37 eV higher.", "At a charge of 0, one O atom nearby moves 1.1 Å, to lie between two empty sites, and then has 3 Bi at 2.21 to 2.29 Å and 1 O at 2.69 Å, while 3 other O atoms move 0.7 to 0.8 Å. At a charge of −2, one O atom nearby moves 1.2 Å, to lie between two empty sites, and then has 3 Bi at 2.19 to 2.41 Å, while 4 other O atoms move 0.7 to 0.9 Å.", "Formation energy, not settled: −0.20 eV with the Fermi level in mid-gap (−0.20 eV at the valence-band top and −1.32 eV at the conduction-band bottom), under the conditions of growth that favour the defect most, with a chemical potential, counted from the element at 0 K, of −2.14 eV for O, in equilibrium with elemental Bi and solid Bi₂O₃ from the Materials Project. Under the conditions that favour it least, it costs 1.04 eV more. Where the energy is below zero, the defect would form until it had moved the Fermi level. These energies put the crystal 58 meV per atom above its competing phases of other formulas, so it is taken as level with them, which narrows the chemical potentials' range or fixes them.", "At a charge of −2 the defect can capture a hole from the valence-band top, which frees 1.63 eV. Its luminescence isn't settled, since its levels aren't, so these numbers are only for information. The atoms then move, by 5.9 amu^½ Å in mass-weighted distance, and give 0.81 eV to phonons, so the emission peaks at 0.82 eV. Of that relaxation, 0.27 eV is the correction for the cell's size, mostly for the ions' polarisation beyond it. The motion and its forces are only those within the cell. By the forces that set off that motion, the phonons' mean energy is 30 meV, and so the Huang–Rhys factor is 27. That makes the band 0.37 eV wide at half its height in the cold, and 0.51 eV at 300 K. The two states' parabolas cross 0.21 eV up, which is the classical barrier to capture without light. Any error in HSE06's gap passes into these energies. This capture is at the level (−1/−2), 1.63 eV above the valence-band top and 0.93 eV below the conduction-band bottom. That isn't among the levels above, since the state at a charge of −1 misses being stable by 0.37 eV where it comes nearest. In that state, with one unpaired electron and 50% of the atoms' spin on two Bi, one O atom nearby moves 1.2 Å, to lie between two empty sites, and then has 3 Bi at 2.18 to 2.42 Å, while 3 other O atoms move 0.7 to 0.8 Å.", "It didn't settle on every site, so a lower one may have been missed.", "These further numbers aren't settled. States at a charge of +2 and +1 aren't counted, since the whole cell rearranged. If they are counted, then by r²SCAN's own states, at +2, +1, 0, −1 and −2, (+2/−2) lies 0.51 eV below the conduction-band bottom, and the uncounted state at a charge of +1 misses being stable by 0.35 eV. A carrier in a wide orbital is counted from its band edge there, and moves with it from r²SCAN to HSE06. The energy of so spread an electron depends on the cell. At its one k-point, the perfect crystal's lowest empty level lies 0.23 eV above the conduction-band bottom. A rearranged cell's energy may include the 1.20 eV that the perfect supercell gains too. The formation energy in mid-gap is then −1.85 eV, under the conditions of growth that favour the defect most."]}, "run_times": {"this_property": ["Our DFT code, r²SCAN single point (15 atoms, 36 k-points): 8 s on 4 vCPUs (AMD EPYC 9R45).", "Our DFT code, HSE06 single point with band energies (15 atoms, 48 k-points, bands at 1 k-point): 2.7 min on 16 vCPUs (Intel Xeon).", "Our DFT code, r²SCAN single point with band energies (15 atoms, 100 k-points, bands at 4 k-points): 30 s on 4 vCPUs (Intel Xeon 6975P-C).", "Our DFT code, r²SCAN DFPT Γ-point phonons, permittivity and Born charges with their ground state (15 atoms, 80 k-points, further k-points of its own for the field's response): 3.6 min on 4 vCPUs (AMD EPYC 9R45).", "pydefect, finite-size charge corrections, 18 runs: 2 to 4 s each on 4 vCPUs (AMD EPYC), summing to 50 s.", "Its runs, timed or not, include those on the perfect crystal, and any on an element, but not those behind its hull of competing phases."]}}